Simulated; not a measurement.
{"formula": "AgCuZrTe3", "space_group": "C2/m", "property": "effective masses", "method": {"name": "r²SCAN+rVV10 without spin–orbit coupling or phonons, as the bare bands' conductivity masses, averaged over each edge's carriers at 300 K", "program": "The DFT code and BoltzTraP2 26.3.1", "known_error": "In our tests against HSE06 with spin–orbit coupling, r²SCAN's mean masses were 8% off for the electrons of 12 semiconductors and 13% off for the holes of nine, which were mostly too light."}, "notes": ["A carrier's mass is the harmonic mean over directions.", "The distance to the next band is the least at one k-point, among the states within 0.1 eV of the edge.", "Spin–orbit coupling on its heavy atoms can change the masses markedly.", "Coordinates of k are in the reciprocal axes of the conventional cell.", "The remaining notes are on the crystal's structure and ground state.", "r²SCAN+rVV10 puts Cu's and Ag's filled d levels too high, so such a compound's gap is typically 0.6 to 1.1 eV too narrow, and can close.", "With spin–orbit coupling a gap in r²SCAN+rVV10 is usually too narrow, so it needn't be nearer the real one than the gap without."], "values": {"electron_mass_mₑ": 0.84, "electron_masses_by_direction_mₑ": {"along b": 0.34, "at 11° from [101]": 1.9, "at 26° from c": 7.7}, "electron_density_of_states_mass_mₑ": 2.3, "effective_density_of_conduction_states_at_300_K_per_cm3": 8.5e+19, "conduction_bottom_at": "zone-boundary point k = (0, 0, 0.5)", "distance_to_the_next_conduction_band_eV": 0.21, "hole_mass_mₑ": 0.4, "hole_masses_by_direction_mₑ": {"along b": 0.17, "along [10−1]": 1.1, "at 20° from the normal to the ab plane": 1.6}, "hole_density_of_states_mass_mₑ": 0.63, "effective_density_of_valence_states_at_300_K_per_cm3": 1.2e+19, "valence_top_at": "Γ", "distance_to_the_next_valence_band_eV": 0.15}, "structure": {"cell": {"a": 20.537, "b": 4.095, "c": 7.612, "beta": 95.57}, "sites": [["Ag", "4i", 0.2038, 0, 0.4486], ["Cu", "4i", 0.4562, 0, 0.8586], ["Zr", "4i", 0.1453, 0, 0.0577], ["Te", "4i", 0.0716, 0, 0.3452], ["Te", "4i", 0.2542, 0, 0.7998], ["Te", "4i", 0.4149, 0, 0.1685]], "relaxed_in": "r²SCAN+rVV10", "starting_structure": "a calculated one, made by putting other elements into a structure from the Materials Project or the Crystallography Open Database and relaxing it with the learned potential PET-OMat"}, "ground_state": {"method": "r²SCAN+rVV10", "program": "dft", "energy_above_hull_meV_per_atom": 0, "magnetic_order": "none"}, "run_times": {"this_property": ["r²SCAN+rVV10 single point with band energies, 6 runs (12 atoms, 80 k-points): from 12 s (bands at 51 k-points) to 35 s (bands at 320 k-points) on 16 vCPUs (AMD EPYC), summing to 2.5 min.", "BoltzTraP2, band interpolation and Boltzmann transport (12 atoms, 6 bands, 758 irreducible k-points): 32 s on 4 vCPUs (AMD EPYC).", "Together these used 42 vCPU-minutes."]}}